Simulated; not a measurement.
{"formula": "BaSrAs2", "space_group": "P-62m", "property": "lattice thermal conductivity", "of": {"temperature_K": 600}, "method": {"name": "the phonons' Boltzmann equation with three-phonon, four-phonon and isotope scattering, and wave-like tunnelling between branches, on forces from r²SCAN+rVV10", "program": "The DFT code, phono3py 4.13 and FourPhonon 1.3, with our own scripts for the force constants", "known_error": "In our tests near 300 K, some in PBEsol, crystals that were too anharmonic for this method or had imaginary modes came out at 0.3 to 4 times the measured value."}, "notes": ["Ba and Sr are ordered here on sites with like surroundings, over which a real sample may mix them at random. The conductivity is the ordered model's. Scattering by disorder is left out, so the disordered alloy's may be several times lower, above all where it mixes unlike masses.", "An element's sites are numbered in the order in which the structure lists them.", "Wavevectors q are in the reciprocal axes of the conventional cell."], "caution": "Some of these results are doubtful; see the notes after them.", "values": {"conductivity_W_per_m_K": null}, "structure": {"cell": {"a": 8.555, "c": 6.297}, "sites": [["Ba", "3f", 0.3098, 0, 0], ["Sr", "3g", 0.6481, 0, 0.5], ["As", "2e", 0, 0, 0.3056], ["As", "4h", "1/3", "2/3", 0.2092]], "relaxed_in": "r²SCAN+rVV10", "starting_structure": "a calculated one from the Open Quantum Materials Database"}, "ground_state": {"method": "r²SCAN+rVV10", "program": "dft", "energy_above_hull_meV_per_atom": 41, "magnetic_order": "none"}, "notes_on_the_results": {"notes": ["The conductivity isn't settled, since in displacements as large as thermal motion's at 600 K the cubic forces are 31.0% of the harmonic ones, and we trust force constants of the lattice at rest only up to 30%. Its phonons' widths are on average 5.4% of their frequencies. The fitted force constants give no imaginary phonon.", "The solution itself came to 0.94 W/(m K), as a mean over directions. That and the figures below may be far off, and count as no values. In our tests, crystals that were too anharmonic mostly came out at 0.4 to 0.9 times their measured conductivities, but CuI at 4 times. The force constants were fitted to the forces in 90 randomly displaced supercells, with Born charges found by perturbation theory with r²SCAN.", "By direction, the solution came to 0.99 W/(m K) in the plane of a and b, and 0.82 along c.", "The heat capacity is 1.24 MJ/(m³ K). In displacements as large as classical thermal motion's, the cubic forces are 31% of the harmonic ones. The strongest bonds set that figure, which says little of a loosely held atom. Over all the modes, most of which carry little heat, the phonons' widths are on average 5.4% of their frequencies. Four-phonon collisions make 13% of the scattering of those that carry the heat.", "Half of the heat is carried by phonons below 38 cm⁻¹, and nine tenths below 100, in a spectrum that reaches 265 and whose widest gap runs from 188 to 262. Half is carried by free paths of over 11 nm, in modes that hold 1.1% of the heat capacity. Half is carried by phonons that are faster than 2.0 km/s, and half by those that live longer than 4.1 ps. These medians follow whichever modes still carry the heat, so more scattering can raise them.", "By frequency, in steps of 20 cm⁻¹ from zero, the shares of the heat are 27, 25, 20, 13, 5, 4 and 3%, with 3% above 140. By branch, counted from the lowest at each wavevector, the first 6 carry 24, 15, 30, 2, 2 and 2%, and the other 30 together 24%.", "These are the 8 modes with the largest shares of the heat on this mesh of 891 wavevectors, each with its number of equivalent wavevectors, its frequency, speed and lifetime, and their joint share: branch 3 at q = (1/9, 0, 0), ×6, 19 cm⁻¹, 3.8 km/s, 31 ps, 7.2%; branch 1 at q = (1/9, 0, 0), ×6, 10 cm⁻¹, 2.0 km/s, 86 ps, 5.6%; branch 2 at q = (1/9, 0, 1/11), ×12, 14 cm⁻¹, 2.0 km/s, 34 ps, 4.0%; branch 3 at q = (0, 0, 1/11), ×2, 18 cm⁻¹, 3.6 km/s, 51 ps, 3.8%; branch 3 at q = (1/9, 0, 1/11), ×12, 26 cm⁻¹, 3.7 km/s, 6.2 ps, 2.4%; branch 1 at q = (1/9, 0, 1/11), ×12, 14 cm⁻¹, 2.0 km/s, 18 ps, 2.1%; branch 3 at q = (1/9, 1/9, 0), ×6, 33 cm⁻¹, 3.8 km/s, 9.8 ps, 1.7%; branch 3 at q = (2/9, 1/9, 0), ×12, 49 cm⁻¹, 3.5 km/s, 6.4 ps, 1.6%. The modes nearest Γ also stand for the longer waves that the mesh misses, so their shares, and those of the lowest frequencies, depend on the mesh.", "It would be 13% higher without four-phonon scattering, the same with one isotope of each element, and the same by relaxation times, which treat every collision as resisting the flow. Tunnelling between modes gives 18% of it, or 0.17 W/(m K), which is left out of the shares of the heat above. Our own correction for the longest sound waves, which phono3py's mesh samples poorly, gives 10% of the conductivity. In grains of 100 nm, whose walls scatter every phonon, it is 0.77 W/(m K), or 82% as much. That includes 0.17 W/(m K) of tunnelling, which was calculated again with the walls' scattering added to the modes' widths. Of the heat in those grains, tunnelling aside, half is carried below 48 cm⁻¹ and nine tenths below 111, and the lowest three branches carry 62%. With tunnelling, the conductivity within such a grain is 0.82 W/(m K) along a, 0.82 along b and 0.69 along c. Tunnelling isn't calculated again for the mean values without four-phonon scattering and with one isotope of each element, but is held at 0.17 W/(m K).", "By the fitted force constants, the lowest optical mode at Γ is 63 cm⁻¹, with 51% of its kinetic energy on Ba and 48% on As (38% on As1); and the lowest mode of the waves that double the cell, at M, is 45 cm⁻¹, moving the atoms mostly along c, with 43% of its kinetic energy on Ba, 39% on As (23% on As1 and 16% on As2) and 18% on Sr. A mode can be low because its atoms are heavy, so these shares needn't show which atom is held most loosely.", "At 600 K its phonons are strongly damped. Heat then also shifts their frequencies, which is left out, and can change the value by a third or more.", "A separate calculation of its harmonic spectrum, by frozen waves, found no imaginary mode at its own wavevectors.", "The remaining notes are on the crystal's structure and ground state.", "Another structure of this formula, one from OQMD in space group P-62m too but with its atoms arranged differently, lies 38 meV per atom below the crystal.", "In r²SCAN+rVV10, a gap as narrow as this crystal's is often half the real one, or less."]}, "run_times": {"this_property": ["Drawing of randomly displaced supercells: 1 s on 4 vCPUs (AMD EPYC).", "r²SCAN+rVV10 single point, 94 runs: from 14 s (36 atoms, 18 k-points) to 96 s (60 atoms, 32 k-points) on 16 vCPUs (AMD EPYC), summing to 60 min.", "r²SCAN DFPT permittivity and Born charges with their ground state (12 atoms, 150 k-points, further k-points of its own for the field's response): 77 s on 16 vCPUs (AMD EPYC).", "phono3py and FourPhonon, phonon Boltzmann transport with three-phonon scattering and randomly sampled four-phonon processes, after a fit of force constants to given forces (12 atoms, 891 three-phonon q-points): 4.2 min on 16 vCPUs (AMD EPYC).", "Together these used 17 vCPU-hours."]}}